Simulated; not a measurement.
{"formula": "CaBr2·6H2O", "space_group": "P321", "property": "Raman spectrum", "method": {"name": "harmonic modes at Γ, from force constants by displacements in r²SCAN+rVV10, and Born charges and Raman tensors by perturbation theory in r²SCAN, with Placzek's formula for a powder's areas at 532 nm and 300 K, off resonance", "program": "The DFT code, with our own scripts for the modes, their symmetries and their areas", "known_error": "In our tests on 40 insulators, half of 110 measured Raman lines were met within 1.4%, and nine in ten within 7%; the line of largest area was the one that is measured strongest in 8 of 10 crystals (whose spectra we took from memory), and no efficiency was set against a measured one."}, "notes": ["Strongest means of largest area. Widths aren't calculated, and a narrow line may stand taller.", "Only a few kinds of bond are examined in naming a mode's motion, so it may also stretch others.", "Stability away from Γ wasn't calculated.", "The remaining notes are on the crystal's structure and ground state.", "The gap in r²SCAN+rVV10 is typically 20 to 30% too narrow, by our tests."], "values": {"lines_allowed_by_symmetry": 29, "strongest_line_cm-1": 3571, "strongest_line_percent_of_area": 31, "strongest_line_efficiency_1e-9_per_cm_per_sr": 160, "total_efficiency_1e-9_per_cm_per_sr": 510, "lines": [{"frequency_cm-1": 61, "symmetry": "A1", "area_percent_of_strongest": 7, "kinetic_energy_and_motion": "Br 100%"}, {"frequency_cm-1": 79, "symmetry": "E", "area_percent_of_strongest": 6, "kinetic_energy_and_motion": "Br 89%"}, {"frequency_cm-1": 117, "symmetry": "E", "area_percent_of_strongest": 5, "kinetic_energy_and_motion": "Ca 37%, Br 36%, O 23%"}, {"frequency_cm-1": 132, "symmetry": "E", "area_percent_of_strongest": 3, "kinetic_energy_and_motion": "O 87%; shifts H₂O groups"}, {"frequency_cm-1": 174, "symmetry": "E", "area_percent_of_strongest": "<1", "kinetic_energy_and_motion": "O 88%; shifts H₂O groups"}, {"frequency_cm-1": 200, "symmetry": "E", "area_percent_of_strongest": 14, "kinetic_energy_and_motion": "O 79%; shifts H₂O groups"}, {"frequency_cm-1": 227, "symmetry": "E", "area_percent_of_strongest": "<1", "kinetic_energy_and_motion": "O 78%; shifts H₂O groups"}, {"frequency_cm-1": 248, "symmetry": "E", "area_percent_of_strongest": "<1", "kinetic_energy_and_motion": "O 63%, H 17%, Ca 17%; shifts H₂O groups"}, {"frequency_cm-1": 250, "symmetry": "A1", "area_percent_of_strongest": 2, "kinetic_energy_and_motion": "O 88%; shifts H₂O groups"}, {"frequency_cm-1": 288, "symmetry": "A1", "area_percent_of_strongest": "<1", "kinetic_energy_and_motion": "O 89%; shifts H₂O groups"}, {"frequency_cm-1": 314, "symmetry": "E", "area_percent_of_strongest": 6, "kinetic_energy_and_motion": "O 70%, Ca 20%; shifts H₂O groups"}, {"frequency_cm-1": 397, "symmetry": "E", "area_percent_of_strongest": "<1", "kinetic_energy_and_motion": "H 94%; turns H₂O groups"}, {"frequency_cm-1": 416, "symmetry": "E", "area_percent_of_strongest": 3, "kinetic_energy_and_motion": "H 94%; turns H₂O groups"}, {"frequency_cm-1": 418, "symmetry": "A1", "area_percent_of_strongest": 13, "kinetic_energy_and_motion": "H 99%; turns H₂O groups"}, {"frequency_cm-1": 509, "symmetry": "E", "area_percent_of_strongest": 20, "kinetic_energy_and_motion": "H 86%; turns H₂O groups"}, {"frequency_cm-1": 557, "symmetry": "E", "area_percent_of_strongest": "<1", "kinetic_energy_and_motion": "H 90%; turns H₂O groups"}, {"frequency_cm-1": 685, "symmetry": "E", "area_percent_of_strongest": 4, "kinetic_energy_and_motion": "H 99%; turns H₂O groups"}, {"frequency_cm-1": 687, "symmetry": "A1", "area_percent_of_strongest": 12, "kinetic_energy_and_motion": "H 100%; turns H₂O groups"}, {"frequency_cm-1": 705, "symmetry": "E", "area_percent_of_strongest": 6, "kinetic_energy_and_motion": "H 95%; turns H₂O groups"}, {"frequency_cm-1": 1609, "symmetry": "E", "area_percent_of_strongest": 3, "kinetic_energy_and_motion": "H 93%; bends H₂O groups"}, {"frequency_cm-1": 1614, "symmetry": "A1", "area_percent_of_strongest": 3, "kinetic_energy_and_motion": "H 93%; bends H₂O groups"}, {"frequency_cm-1": 1647, "symmetry": "A1", "area_percent_of_strongest": "<1", "kinetic_energy_and_motion": "H 94%; bends H₂O groups"}, {"frequency_cm-1": 1650, "symmetry": "E", "area_percent_of_strongest": 4, "kinetic_energy_and_motion": "H 93%; bends H₂O groups"}, {"frequency_cm-1": 3507, "symmetry": "A1", "area_percent_of_strongest": 4, "kinetic_energy_and_motion": "H 96%; stretches O–H symmetrically"}, {"frequency_cm-1": 3511, "symmetry": "E", "area_percent_of_strongest": 7, "kinetic_energy_and_motion": "H 96%; stretches O–H symmetrically"}, {"frequency_cm-1": 3526, "symmetry": "E", "area_percent_of_strongest": 20, "kinetic_energy_and_motion": "H 96%; stretches O–H symmetrically"}, {"frequency_cm-1": 3545, "symmetry": "E", "area_percent_of_strongest": 33, "kinetic_energy_and_motion": "H 93%; stretches O–H antisymmetrically"}, {"frequency_cm-1": 3562, "symmetry": "E", "area_percent_of_strongest": 41, "kinetic_energy_and_motion": "H 92%; stretches O–H antisymmetrically"}, {"frequency_cm-1": 3571, "symmetry": "A1", "area_percent_of_strongest": 100, "kinetic_energy_and_motion": "H 96%; stretches O–H symmetrically"}], "optical_modes_by_where_symmetry_allows_them": {"Raman": "9A1", "infrared": "11A2", "Raman and infrared": "20E"}, "mean_electronic_permittivity": 2.58}, "structure": {"cell": {"a": 8.053, "c": 3.903}, "sites": [["Ca", "1a", 0, 0, 0], ["O", "3e", 0.3015, 0, 0], ["O", "3f", 0.7952, 0, 0.5], ["H", "6g", 0.0968, 0.4229, 0.0984], ["H", "6g", 0.1097, 0.7759, 0.5286], ["Br", "2d", "1/3", "2/3", 0.4447]], "relaxed_in": "r²SCAN+rVV10", "starting_structure": "a measured one from the Crystallography Open Database"}, "ground_state": {"method": "r²SCAN+rVV10", "program": "dft", "energy_above_hull_meV_per_atom": 0, "magnetic_order": "none"}, "notes_on_the_results": {"notes": ["In the vibration at 3571 cm⁻¹, with the largest move of an atom taken as 0.1 Å, the first-order changes of length include +0.09 to +0.10 Å for O–H (0.97 to 0.98 Å long).", "For the three strongest lines, the sites with at least 15% of the kinetic energy are: H2 (53%) and H1 (43%) in the A1 line at 3571 cm⁻¹; H1 (86%) in the E line at 3562 cm⁻¹; H2 (82%) in the E line at 3545 cm⁻¹. An element's sites are numbered in the structure's order.", "Polar modes are given at their transverse frequencies, with only the Raman area that is scattered within about 15 cm⁻¹ of those. Their longitudinal and oblique waves scatter at other frequencies, up to 3654 cm⁻¹, and are left out of the lines, the total and the shares.", "The remaining notes are on the crystal's structure and ground state.", "Its volume ends 5% smaller than in the measured structure from which it began. The calculation leaves out thermal and zero-point expansion."]}, "run_times": {"this_property": ["r²SCAN+rVV10 finite-difference Γ-point phonons with their ground state (21 atoms, 45 k-points): 57 s on 16 vCPUs (AMD EPYC).", "r²SCAN DFPT permittivity and Born charges with their ground state (21 atoms, 45 k-points, further k-points of its own for the field's response): 13 s on 16 vCPUs (Intel Xeon).", "r²SCAN DFPT Raman tensors and χ⁽²⁾ with their ground state (21 atoms, 16 k-points, 128-point k-mesh for the density and further k-points of its own for the field's response): 28 s on 16 vCPUs (AMD EPYC).", "Together these used 26 vCPU-minutes."]}}